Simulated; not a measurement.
{"formula": "CoCr3(PO4)4", "space_group": "Pm", "property": "band gap", "method": {"name": "HSE06, without phonons or spin–orbit coupling", "program": "dft", "known_error": "In our tests on 44 magnetic insulators of 3d metals, HSE06 missed the measured gap, mostly an edge of absorption, by 0.7 eV on average, and was usually too wide."}, "notes": ["The least direct gap is taken within one spin.", "Coordinates of k are in the reciprocal axes of the conventional cell.", "The remaining notes are on the crystal's structure and ground state.", "r²SCAN+U can choose the wrong magnetic order, or give one to a crystal that really has none."], "structure": {"cell": {"a": 4.719, "b": 5.658, "c": 9.702, "beta": 90.85}, "sites": [["Co", "1a", -0.0061, 0, 0.0096], ["Cr", "1a", 0.3906, 0, 0.5087], ["Cr", "1b", 0.4971, 0.5, 0.0473], ["Cr", "1b", 0.8923, 0.5, 0.5474], ["P", "1a", 0.5558, 0, 0.1893], ["P", "1a", 0.8364, 0, 0.6895], ["P", "1b", 0.0633, 0.5, 0.867], ["P", "1b", 0.3252, 0.5, 0.3648], ["O", "1a", 0.1508, 0, 0.6661], ["O", "1a", 0.2367, 0, 0.1616], ["O", "1a", 0.614, 0, 0.3426], ["O", "1a", 0.7806, 0, 0.8433], ["O", "1b", 0.1216, 0.5, 0.7139], ["O", "1b", 0.2583, 0.5, 0.2126], ["O", "1b", 0.6413, 0.5, 0.3902], ["O", "1b", 0.7482, 0.5, 0.8918], ["O", "2c", 0.2208, 0.2907, 0.9418], ["O", "2c", 0.1739, 0.2899, 0.4426], ["O", "2c", 0.7025, 0.2123, 0.1157], ["O", "2c", 0.6794, 0.2098, 0.6137]], "relaxed_in": "r²SCAN+U (U = 2.3 eV on Co and 1 eV on Cr)", "starting_structure": "a calculated one from the Materials Project"}, "values": {"band_gap_eV": 2.22, "gap_type": "indirect", "valence_top_at": "zone-boundary point k = (0.5, 0, 0)", "conduction_bottom_at": "zone-boundary point k = (0.5, 0.5, −0.5)", "least_direct_gap_eV": 2.25, "least_direct_gap_at": "zone-boundary point k = (0.5, 0, 0)", "sizes_of_the_largest_moments_within_atomic_spheres_μB": {"Co": 3.06, "Cr": 2.42, "O": 0.15}}, "ground_state": {"method": "r²SCAN+U", "program": "dft", "energy_above_hull_meV_per_atom": 34, "band_gap_eV": 0.82, "magnetic_order": "ferrimagnetic", "kind_of_order_is_decided_in_this_method": false}, "notes_on_the_results": {"notes": ["Both edges belong to the majority spin."]}, "run_times": {"this_property": ["HSE06 single point with band energies (24 atoms, 30 k-points, bands at 7 k-points, spin-polarised): 95 s on 16 vCPUs (AMD EPYC)."]}}